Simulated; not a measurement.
{"material": "AlN/Al₀.₁₈₇₅Ga₀.₈₁₂₅N on AlN(0001)", "family": "junctions of wurtzite nitrides and oxides", "design": {"substrate": "AlN", "face": "0001", "first": "AlN", "second": "Al0.1875Ga0.8125N"}, "junction": "AlN/Al₀.₁₈₇₅Ga₀.₈₁₂₅N on AlN(0001)", "substrate": "AlN", "face": "0001", "method": "VASP. Each layer is strained to the substrate's lattice and relaxed in r²SCAN+rVV10. Its band edges are HSE06's, plus the shift that spin–orbit coupling gives the valence edge in r²SCAN. A superlattice of the two, relaxed in r²SCAN, lines them up. An alloy's conduction edge is the centre of its lowest unfolded valley.", "check_against_measurements": {"summary": "Against ten measured wurtzite junctions, all with GaN or ZnO as one side, changes in the barrier for holes were worse than predicting none. That comes from ScAlN on GaN, which missed a second-hand value (Jin et al., 2020, as quoted by Lonergan et al., 2026) by 0.79 eV. Our DFT code gives the same barrier within 0.01, and the cause is unchecked. Scandium was left out of these rules after that was seen. The other nine missed by 0.07 on average, where their measured barriers average only 0.11 and none is over 0.25, so they miss the bar too. Of four barriers for electrons, two came out at about half the measured value, and one at over twice it. Larger barriers are unchecked, and the gaps weren't scored.", "properties": {"barrier for electrons": {"bar": "missed, with only four measured junctions against the six needed, which were 0.18 eV off on barriers that average 0.33", "least_change_taken_as_resolved": "0.35 eV"}, "barrier for holes": {"bar": "missed, with an error in a change of 0.25 eV, or 0.09 without one junction with scandium, where predicting no change has 0.17 and the bar is half of that", "least_change_taken_as_resolved": "0.35 eV"}}, "failed": {"barrier for holes, counting one junction with scandium, which was then left out of the family": "an error in a change of 0.25 eV, against a bar of 0.09 and 0.17 for predicting no change"}}, "limits": "The atoms are at rest and the interfaces abrupt. Each layer is taken as coherent and uniform, whether or not it could be grown so. This method's gaps are mostly too small, by up to about 0.3 eV in cubic III–V compounds, 0.5 in cubic II–VI ones and 0.9 in ZnO, so it can close a narrow gap that is really open. On this polar face the layers' polarisation gives them fields. The barriers are the steps at the interfaces, without those. An alloy's small cell can split its top valence bands without any strain, which lifts its valence edge. The small cell also mixes the valleys, so the conduction edge can lie 0.3 eV above the cell's lowest level, and is then uncertain by about 0.1. The line-up is the mean over two cuts of the alloy's cell, of which the first is shown.", "definition": "A barrier is the step in energy that a carrier meets in passing from the first layer into the second, as the mean of the superlattice's two interfaces. For electrons it is the second layer's conduction edge less the first's, and for holes the first layer's valence edge less the second's.", "barriers_eV": {"HSE06": {"electrons": -1.211, "holes": -0.731}, "HSE06 with spin–orbit coupling": {"electrons": -1.211, "holes": -0.732}}, "alignment_as_calculated": "of type I, with both carriers in the second layer", "fields_along_0001_in_the_superlattices_layers_MV_per_cm": [5.0, -4.6], "first_layer": {"material": "AlN", "cell": "four atoms", "unstrained_a_by_Vegards_law_A": 3.102, "mean_strain_in_plane_percent": 0.0, "strain_along_growth_axis_percent": 0.0, "mean_tensile_stress_in_plane_GPa": 0.0, "mean_bond_lengths_A": {"Al–N": 1.888}, "band_gap_eV": {"HSE06": 5.637, "HSE06 with spin–orbit coupling": 5.636}, "HSE06_valleys_above_conduction_edge_eV": {"Γ": [-0.0], "U": [0.67, 0.67, 0.67], "K": [0.71], "M": [1.55, 1.55, 1.55]}, "r2SCAN_splitting_of_top_two_valence_bands_eV": 0.223, "structure_before_relaxing": {"cell_A": [[3.102, 0.0, 0.0], [-1.551, 2.686, 0.0], [0.0, 0.0, 4.97]], "symbols": ["Al", "N", "Al", "N"], "positions_A": [[-0.0, 1.791, 1.242], [-0.0, 1.791, 3.106], [1.551, 0.895, 3.728], [1.551, 0.895, 0.621]]}, "structure_after_relaxing": {"cell_A": [[3.102, 0.0, 0.0], [-1.551, 2.686, 0.0], [0.0, 0.0, 4.97]], "symbols": ["Al", "N", "Al", "N"], "positions_A": [[0.0, 1.791, 1.226], [-0.0, 1.791, 3.123], [1.551, 0.895, 3.711], [1.551, 0.895, 0.638]]}}, "second_layer": {"material": "Al0.1875Ga0.8125N", "cell": "one special quasirandom structure of 32 atoms", "unstrained_a_by_Vegards_law_A": 3.167, "mean_strain_in_plane_percent": -2.05, "strain_along_growth_axis_percent": 1.1, "mean_tensile_stress_in_plane_GPa": -9.9, "mean_bond_lengths_A": {"Al–N": 1.876, "Ga–N": 1.926}, "band_gap_eV": {"HSE06": 3.694, "HSE06 with spin–orbit coupling": 3.693}, "HSE06_valleys_above_conduction_edge_eV": {"Γ": [0.0], "U": [1.72, 1.75, 1.72], "K": [2.28], "M": [2.92, 2.97, 2.92]}, "r2SCAN_splitting_of_top_two_valence_bands_by_strain_and_the_cells_low_symmetry_eV": 0.01, "structure_before_relaxing": {"cell_A": [[6.204, 0.0, 0.0], [-3.102, 5.373, 0.0], [0.0, 0.0, 10.413]], "symbols": ["Al", "N", "Ga", "N", "Ga", "N", "Ga", "N", "Ga", "N", "Ga", "N", "Ga", "N", "Ga", "N", "Al", "N", "Ga", "N", "Ga", "N", "Ga", "N", "Ga", "N", "Al", "N", "Ga", "N", "Ga", "N"], "positions_A": [[-0.0, 1.791, 1.302], [-0.0, 1.791, 3.254], [1.551, 0.895, 3.905], [1.551, 0.895, 0.651], [-0.0, 1.791, 6.508], [-0.0, 1.791, 8.46], [1.551, 0.895, 9.111], [1.551, 0.895, 5.857], [-1.551, 4.477, 1.302], [-1.551, 4.477, 3.254], [-0.0, 3.582, 3.905], [-0.0, 3.582, 0.651], [-1.551, 4.477, 6.508], [-1.551, 4.477, 8.46], [-0.0, 3.582, 9.111], [-0.0, 3.582, 5.857], [3.102, 1.791, 1.302], [3.102, 1.791, 3.254], [4.653, 0.895, 3.905], [4.653, 0.895, 0.651], [3.102, 1.791, 6.508], [3.102, 1.791, 8.46], [4.653, 0.895, 9.111], [4.653, 0.895, 5.857], [1.551, 4.477, 1.302], [1.551, 4.477, 3.254], [3.102, 3.582, 3.905], [3.102, 3.582, 0.651], [1.551, 4.477, 6.508], [1.551, 4.477, 8.46], [3.102, 3.582, 9.111], [3.102, 3.582, 5.857]]}, "structure_after_relaxing": {"cell_A": [[6.204, 0.0, 0.0], [-3.102, 5.373, 0.0], [0.0, 0.0, 10.397]], "symbols": ["Al", "N", "Ga", "N", "Ga", "N", "Ga", "N", "Ga", "N", "Ga", "N", "Ga", "N", "Ga", "N", "Al", "N", "Ga", "N", "Ga", "N", "Ga", "N", "Ga", "N", "Al", "N", "Ga", "N", "Ga", "N"], "positions_A": [[-0.0, 1.789, 1.3], [-0.0, 1.792, 3.18], [1.552, 0.903, 3.887], [1.554, 0.933, 0.688], [0.0, 1.788, 6.511], [-0.0, 1.788, 8.449], [1.553, 0.898, 9.13], [1.551, 0.898, 5.828], [-1.553, 4.476, 1.319], [-1.584, 4.458, 3.262], [-0.0, 3.575, 3.899], [0.0, 3.545, 0.663], [-1.558, 4.475, 6.495], [-1.553, 4.481, 8.443], [-0.0, 3.583, 9.116], [0.0, 3.579, 5.839], [3.102, 1.792, 1.312], [3.102, 1.831, 3.203], [4.652, 0.903, 3.887], [4.65, 0.933, 0.688], [3.102, 1.796, 6.498], [3.102, 1.791, 8.438], [4.651, 0.898, 9.13], [4.653, 0.898, 5.828], [1.553, 4.476, 1.319], [1.585, 4.458, 3.262], [3.102, 3.574, 3.89], [3.102, 3.542, 0.659], [1.558, 4.475, 6.495], [1.553, 4.481, 8.443], [3.102, 3.58, 9.119], [3.102, 3.579, 5.778]]}}, "superlattice_before_relaxing": {"cell_A": [[6.204, 0.0, 0.0], [-3.102, 5.373, 0.0], [0.0, 0.0, 30.506]], "symbols": ["Al", "N", "Al", "N", "Al", "N", "Al", "N", "Al", "N", "Al", "N", "Al", "N", "Al", "N", "Al", "N", "Al", "N", "Al", "N", "Al", "N", "Al", "N", "Al", "N", "Al", "N", "Al", "N", "Al", "N", "Al", "N", "Al", "N", "Al", "N", "Al", "N", "Al", "N", "Al", "N", "Al", "N", "Al", "N", "Ga", "N", "Ga", "N", "Ga", "N", "Ga", "N", "Ga", "N", "Ga", "N", "Ga", "N", "Al", "N", "Ga", "N", "Ga", "N", "Ga", "N", "Ga", "N", "Al", "N", "Ga", "N", "Ga", "N", "Al", "N", "Ga", "N", "Ga", "N", "Ga", "N", "Al", "N", "Ga", "N", "Ga", "N", "Al", "N"], "positions_A": [[-0.0, 1.791, 1.226], [-0.0, 1.791, 3.123], [1.551, 0.895, 3.711], [1.551, 0.895, 0.638], [-0.0, 1.791, 6.196], [-0.0, 1.791, 8.093], [1.551, 0.895, 8.681], [1.551, 0.895, 5.608], [-0.0, 1.791, 11.166], [-0.0, 1.791, 13.063], [1.551, 0.895, 13.651], [1.551, 0.895, 10.578], [-1.551, 4.477, 1.226], [-1.551, 4.477, 3.123], [-0.0, 3.582, 3.711], [-0.0, 3.582, 0.638], [-1.551, 4.477, 6.196], [-1.551, 4.477, 8.093], [-0.0, 3.582, 8.681], [-0.0, 3.582, 5.608], [-1.551, 4.477, 11.166], [-1.551, 4.477, 13.063], [-0.0, 3.582, 13.651], [-0.0, 3.582, 10.578], [3.102, 1.791, 1.226], [3.102, 1.791, 3.123], [4.653, 0.895, 3.711], [4.653, 0.895, 0.638], [3.102, 1.791, 6.196], [3.102, 1.791, 8.093], [4.653, 0.895, 8.681], [4.653, 0.895, 5.608], [3.102, 1.791, 11.166], [3.102, 1.791, 13.063], [4.653, 0.895, 13.651], [4.653, 0.895, 10.578], [1.551, 4.477, 1.226], [1.551, 4.477, 3.123], [3.102, 3.582, 3.711], [3.102, 3.582, 0.638], [1.551, 4.477, 6.196], [1.551, 4.477, 8.093], [3.102, 3.582, 8.681], [3.102, 3.582, 5.608], [1.551, 4.477, 11.166], [1.551, 4.477, 13.063], [3.102, 3.582, 13.651], [3.102, 3.582, 10.578], [-0.0, 1.789, 16.211], [-0.0, 1.792, 18.091], [1.552, 0.903, 18.797], [1.554, 0.933, 15.599], [0.0, 1.788, 21.421], [-0.0, 1.788, 23.359], [1.553, 0.898, 24.041], [1.551, 0.898, 20.738], [-1.553, 4.476, 16.23], [-1.584, 4.458, 18.172], [-0.0, 3.575, 18.81], [0.0, 3.545, 15.574], [-1.558, 4.475, 21.406], [-1.553, 4.481, 23.354], [-0.0, 3.583, 24.026], [0.0, 3.579, 20.749], [3.102, 1.792, 16.223], [3.102, 1.831, 18.113], [4.652, 0.903, 18.797], [4.65, 0.933, 15.599], [3.102, 1.796, 21.409], [3.102, 1.791, 23.349], [4.651, 0.898, 24.041], [4.653, 0.898, 20.738], [1.553, 4.476, 16.23], [1.585, 4.458, 18.172], [3.102, 3.574, 18.8], [3.102, 3.542, 15.569], [1.558, 4.475, 21.406], [1.553, 4.481, 23.354], [3.102, 3.58, 24.029], [3.102, 3.579, 20.689], [-0.0, 1.789, 26.608], [-0.0, 1.792, 28.488], [1.552, 0.903, 29.195], [1.554, 0.933, 25.996], [-1.553, 4.476, 26.627], [-1.584, 4.458, 28.57], [-0.0, 3.575, 29.207], [0.0, 3.545, 25.971], [3.102, 1.792, 26.62], [3.102, 1.831, 28.51], [4.652, 0.903, 29.195], [4.65, 0.933, 25.996], [1.553, 4.476, 26.627], [1.585, 4.458, 28.57], [3.102, 3.574, 29.198], [3.102, 3.542, 25.967]]}, "superlattice_after_relaxing": {"cell_A": [[6.204, 0.0, 0.0], [-3.102, 5.373, 0.0], [0.0, 0.0, 30.506]], "symbols": ["Al", "N", "Al", "N", "Al", "N", "Al", "N", "Al", "N", "Al", "N", "Al", "N", "Al", "N", "Al", "N", "Al", "N", "Al", "N", "Al", "N", "Al", "N", "Al", "N", "Al", "N", "Al", "N", "Al", "N", "Al", "N", "Al", "N", "Al", "N", "Al", "N", "Al", "N", "Al", "N", "Al", "N", "Al", "N", "Ga", "N", "Ga", "N", "Ga", "N", "Ga", "N", "Ga", "N", "Ga", "N", "Ga", "N", "Al", "N", "Ga", "N", "Ga", "N", "Ga", "N", "Ga", "N", "Al", "N", "Ga", "N", "Ga", "N", "Al", "N", "Ga", "N", "Ga", "N", "Ga", "N", "Al", "N", "Ga", "N", "Ga", "N", "Al", "N"], "positions_A": [[-0.0, 1.79, 1.237], [0.0, 1.79, 3.123], [1.552, 0.894, 3.715], [1.55, 0.899, 0.645], [0.0, 1.791, 6.204], [0.0, 1.792, 8.095], [1.551, 0.896, 8.696], [1.552, 0.895, 5.606], [0.0, 1.79, 11.189], [0.0, 1.789, 13.078], [1.552, 0.898, 13.684], [1.551, 0.896, 10.586], [-1.557, 4.474, 1.219], [-1.554, 4.476, 3.112], [0.0, 3.583, 3.713], [-0.0, 3.577, 0.652], [-1.551, 4.477, 6.207], [-1.551, 4.477, 8.097], [0.0, 3.582, 8.699], [0.0, 3.583, 5.604], [-1.551, 4.479, 11.19], [-1.551, 4.481, 13.082], [0.0, 3.581, 13.674], [0.0, 3.582, 10.59], [3.102, 1.796, 1.225], [3.102, 1.793, 3.115], [4.652, 0.894, 3.715], [4.654, 0.899, 0.645], [3.102, 1.791, 6.207], [3.102, 1.791, 8.097], [4.653, 0.896, 8.696], [4.652, 0.895, 5.606], [3.102, 1.79, 11.186], [3.102, 1.788, 13.074], [4.652, 0.898, 13.684], [4.654, 0.896, 10.586], [1.557, 4.474, 1.219], [1.554, 4.476, 3.112], [3.102, 3.582, 3.719], [3.102, 3.578, 0.592], [1.551, 4.477, 6.207], [1.551, 4.477, 8.097], [3.102, 3.582, 8.698], [3.102, 3.582, 5.607], [1.551, 4.479, 11.19], [1.551, 4.481, 13.082], [3.102, 3.579, 13.67], [3.102, 3.583, 10.59], [0.0, 1.789, 16.193], [0.0, 1.791, 18.083], [1.552, 0.903, 18.779], [1.553, 0.933, 15.58], [-0.0, 1.788, 21.409], [-0.0, 1.788, 23.359], [1.554, 0.897, 24.03], [1.55, 0.898, 20.733], [-1.554, 4.475, 16.215], [-1.585, 4.457, 18.167], [0.0, 3.574, 18.793], [0.0, 3.545, 15.559], [-1.559, 4.475, 21.391], [-1.554, 4.48, 23.352], [-0.0, 3.583, 24.018], [-0.0, 3.578, 20.745], [3.102, 1.792, 16.204], [3.102, 1.832, 18.104], [4.652, 0.903, 18.779], [4.651, 0.933, 15.58], [3.102, 1.796, 21.394], [3.102, 1.791, 23.347], [4.65, 0.897, 24.03], [4.654, 0.898, 20.733], [1.554, 4.475, 16.215], [1.585, 4.457, 18.167], [3.102, 3.573, 18.785], [3.102, 3.542, 15.551], [1.559, 4.475, 21.391], [1.553, 4.48, 23.352], [3.102, 3.58, 24.021], [3.102, 3.578, 20.683], [-0.0, 1.789, 26.599], [-0.0, 1.791, 28.489], [1.551, 0.904, 29.191], [1.554, 0.933, 25.998], [-1.553, 4.476, 26.621], [-1.585, 4.458, 28.575], [-0.0, 3.574, 29.203], [-0.0, 3.546, 25.974], [3.102, 1.792, 26.613], [3.102, 1.832, 28.514], [4.653, 0.904, 29.191], [4.65, 0.933, 25.998], [1.553, 4.476, 26.621], [1.585, 4.458, 28.575], [3.102, 3.574, 29.195], [3.102, 3.542, 25.97]]}, "run_times": ["r²SCAN+rVV10 relaxation of a strained layer in VASP, 2 runs (4 to 32 atoms): 98 to 1,366 s each on 16 vCPUs (AMD EPYC, Intel Xeon).", "r²SCAN and HSE06 levels of a strained layer in VASP, 2 runs (4 to 32 atoms): 66 to 1,935 s each on 16 vCPUs (AMD EPYC, Intel Xeon).", "r²SCAN levels of a strained layer, without and with spin–orbit coupling, in VASP, 2 runs (4 to 32 atoms): 37 to 1,033 s each on 16 vCPUs (AMD EPYC, Intel Xeon).", "r²SCAN relaxation of the superlattice in VASP, 2 runs (96 atoms): 856 to 905 s each on 60 vCPUs (AMD EPYC)."]}